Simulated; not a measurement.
{"formula": "Cs2PaI5F", "space_group": "I4mm", "property": "relaxed structure and formation energy", "method": {"name": "r²SCAN+rVV10", "program": "dft", "known_error": "On compounds of Pa to Cm in our tests, with or without rVV10, it missed over 50 measured formation enthalpies by 0.07 to 0.08 eV per atom and 147 volumes by 2.2% on average. Its competing phases and elements may have used any of our builds. Put on one zero, their energies agreed within 0.13 meV per atom in nine of ten, but about one magnetic run in fifty ended in another state."}, "notes": ["A learned potential took the relaxation's first steps, and DFT finished it. No distortion of lower symmetry was looked for, except any that an order of spins or orbitals brings, so the crystal may be unstable against one.", "The values with spin–orbit coupling rest on a further run, with no atom moved and the spins started along c. All the others leave it out. With Pa to Cm we haven't tested the coupling's effect on the formation energy against measurement, and it can differ much between functionals and between programs.", "The hull is built from a list of measured and predicted phases of these elements, in the same method. Most of those were relaxed by a learned potential and then loosely by DFT, which in a few left the potential's cell as it was.", "In our tests the cohesive energies of Th to Cm missed by up to 1 eV per atom.", "A label such as I1 counts that element's sites, in the structure's order.", "The formation energy is relative to bcc Cs, tetragonal Pa, solid I₂ and F₂ molecules.", "Our list of phases has no other structure of this formula, so none was compared.", "Few compounds of Pa have been made, so a missing competing phase is likelier than usual.", "A partly filled 5f shell has several states in r²SCAN, and a calculation can end in one that is up to 0.1 eV per atom above the lowest, with another gap and another ranking of the magnetic orders.", "The moments on protactinium are the spins alone, without the orbital moment, which opposes the spin and is usually as large or larger. The real moments on protactinium, and their order, may be quite different, or they may vanish.", "Protactinium has no stable isotope, so this crystal is radioactive.", "Its gap is called direct or indirect in the zone of the magnetic cell, which is twice as large as the crystal's primitive cell and folds its bands. r²SCAN puts the filled 5f levels of protactinium too high and the empty ones too low, so the real gap may be much wider than r²SCAN's, as it was by 1.5 to 2 eV in our tests of three dioxides.", "With spin–orbit coupling a gap in r²SCAN+rVV10 is usually too narrow, so it needn't be nearer the real one than the gap without.", "r²SCAN+rVV10 can choose the wrong magnetic order, or give one to a crystal that really has none."], "caution": "Some of these results are doubtful; see the notes after them.", "structure": {"cell": {"a": 8.542, "c": 11.087}, "sites": [["Cs", "4b", 0, 0.5, 0], ["Pa", "2a", 0, 0, 0.2427], ["I", "2a", 0, 0, 0.514], ["I", "8c", 0.2533, 0.2533, 0.2514], ["F", "2a", 0, 0, 0.0567]], "relaxed_in": "r²SCAN+rVV10", "before_relaxation": {"source": "a calculated one from the Alexandria database", "space_group": "I4mm", "cell": {"a": 8.815, "c": 11.512}, "sites": [["Cs", "4b", 0, 0.5, 0], ["Pa", "2a", 0, 0, 0.2477], ["I", "2a", 0, 0, 0.5109], ["I", "8c", 0.2469, 0.2469, 0.2505], ["F", "2a", 0, 0, 0.0674]]}}, "values": {"formation_energy_eV_per_atom": -1.865, "energy_above_hull_meV_per_atom": 48, "cohesive_energy_eV_per_atom": 3.71, "band_gap_eV": 1.18, "gap_is_direct": true, "least_direct_gap_eV": 1.18, "density_g_per_cm3": 4.72, "volume_Å3_per_atom": 44.94, "magnetic_order": "antiferromagnetic", "kind_of_order_is_decided_in_this_method": false, "net_moment_μB_per_formula_unit": 0.0, "formation_energy_with_spin_orbit_eV_per_atom": -1.854, "band_gap_with_spin_orbit_eV": 0.93, "dimensions_of_bonding": 3, "is_polar": true, "nearest_neighbours_Å": {"Pa–F": 2.06, "Pa–I": 3.01, "Cs–I": 4.09}, "neighbours": {"Cs": "10 I (4 at 4.09, 4 at 4.11 and 2 at 4.27 Å)", "Pa": "1 F at 2.06 Å and 5 I (1 at 3.01 and 4 at 3.06 Å) [PaFI₅ octahedron]", "I1": "1 Pa at 3.01 Å and 4 Cs at 4.27 Å", "I2": "1 Pa at 3.06 Å and 4 Cs (2 at 4.09 and 2 at 4.11 Å)", "F": "1 Pa at 2.06 Å"}, "shortest_distances_of_other_pairs_Å": {"Cs–F": 4.32}, "lowest_mixture_of_other_formulas": [{"formula": "Cs2PaI6", "space_group": "Fm-3m", "share_of_atoms": 0.76, "formation_energy_eV_per_atom": -1.514, "structure_is_from": "OQMD"}, {"formula": "CsPa6F25", "space_group": "P-1", "share_of_atoms": 0.142, "formation_energy_eV_per_atom": -4.119, "structure_is_by_analogy": true}, {"formula": "CsI", "space_group": "Pm-3m", "share_of_atoms": 0.098, "formation_energy_eV_per_atom": -1.802, "structure_is_from": "the Materials Project"}], "energy_above_that_mixture_meV_per_atom": 48}, "notes_on_the_results": {"notes": ["The magnetic order is undecided, since the lowest states are too close to rank with confidence. The spins lie 8.2 Å or more apart and hardly couple, so they would be paramagnetic at all but the lowest temperatures.", "The gap depends on the order: in r²SCAN+rVV10 and on the same k-points, another state, with a net moment of 1.0 μB per formula unit, has a gap that is 0.06 eV narrower."]}, "run_times": {"relaxation_and_ground_state": ["The learned potential PET-MAD, first guess at the structure, which DFT may not use (9 atoms): 9 s on 4 vCPUs (Intel Xeon).", "r²SCAN+rVV10 single point, 5 runs: from 14 s (9 atoms, 16 k-points, light settings) to 37 s (18 atoms, 8 k-points, spin-polarised, light settings) on 4 vCPUs (Intel Xeon), summing to 2.2 min.", "r²SCAN+rVV10 relaxation, 4 runs (spin-polarised): from 19 s (9 atoms, 128 k-points, 2 steps) to 92 s (18 atoms, 64 k-points, 2 steps) on 16 vCPUs (Intel Xeon), summing to 2.6 min.", "r²SCAN+rVV10 single point with band energies, 3 runs (18 atoms, spin-polarised): from 24 s (8 k-points, bands at 9 k-points) to 3.2 min (64 k-points, bands at 27 k-points) on 16 vCPUs (Intel Xeon), summing to 5.6 min.", "r²SCAN+rVV10+SOC single point with band energies, 2 runs (18 atoms, 8 k-points): 57 s (bands at 9 k-points) and 87 s (with a search for the band edges over many further k-points) on 16 vCPUs (Intel Xeon).", "Together these used 3.0 vCPU-hours."]}}